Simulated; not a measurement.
{"formula": "Ti2MoGe2", "space_group": "P4/mbm", "property": "optical response and colour of a metal", "method": {"name": "r²SCAN", "program": "dft", "known_error": "In our tests on 21 metals, its reflectance near 633 nm missed the measured one by 4 percentage points in the median, but by 19 to 28 in copper, TiN and AuAl₂, and in an earlier test by 38 in VN."}, "notes": ["The spectrum is that of independent particles, without local fields or spin–orbit coupling. The free electrons' damping isn't calculated, but taken as 0.1 eV. The transitions between bands are smeared by 0.1 eV, and their lifetimes, which would smooth peaks and dips, are left out.", "A reflectance is a flat surface's at normal incidence, and the colour is that of its mirror reflection in daylight. They and ε are means over polarisations. The film is free-standing and has that mean ε, and the sunlight is AM1.5G. The sphere is far smaller than the wavelength, and a value for a range is a mean over photon energy.", "The lowest plasmon is taken as the first energy at which ε₁ rises through zero with an ε₂ under 2, or under 5 if that zero is sharp. The strongest peak of energy loss can lie far higher. Over 8 eV ε₁ often grazes zero, so the plasmon can be many eV wide, and another zero could have counted. Its energy hasn't been tested against measurement."], "structure": {"cell": {"a": 6.64, "c": 3.528}, "sites": [["Ti", "4g", 0.1708, 0.6708, 0], ["Mo", "2b", 0, 0, 0.5], ["Ge", "4h", 0.3674, 0.8674, 0.5]], "relaxed_in": "r²SCAN", "starting_structure": "a calculated one from the Open Quantum Materials Database"}, "values": {"unscreened_plasma_energy_of_free_electrons_eV": 2.28, "polarisation_of_plasmon_and_onset": "none, as they are those of the mean ε", "lowest_plasmon_eV": 19.58, "interband_onset_eV": null, "reflectance_percent": {"450 nm": 53, "550 nm": 50, "633 nm": 50, "650 nm": 50}, "permittivity_at_633_nm": {"ε1": 5.3, "ε2": 19}, "interband_ε2": {"0.5 eV": 74, "0.75 eV": 44, "1 eV": 44, "1.25 eV": 31, "1.5 eV": 23, "2 eV": 19, "3 eV": 18, "5 eV": 9.6}, "colour_CIELAB": {"L*": 76, "a*": 0, "b*": -2, "C*": 2}, "sunlight_absorbed_by_an_opaque_piece_percent": 45, "daylight_through_a_10_nm_film_percent": 22, "width_of_hyperbolic_range_eV": 0.0, "absorption_of_a_small_sphere_in_water_um2_per_um3": {"400 to 700 nm": 12, "700 to 1350 nm": 5.1}, "mean_interband_ε2_from_800_to_2500_nm": 40}, "ground_state": {"method": "r²SCAN", "program": "dft", "energy_above_hull_meV_per_atom": 0, "magnetic_order": "none"}, "notes_on_the_results": {"notes": ["The mean ε₁ first rises through zero at 0.21 eV, but with an ε₂ of 136 that is too damped to count as a plasmon. The lowest zero that is sharp, or has little loss, is the plasmon at 19.58 eV.", "Up to 8 eV, the mean ε₂ of the transitions between bands has a local peak of 12 at 5.8 eV. It is already over 1 at 0.3 eV, the lowest energy that is looked at, so no onset is given. A clear window, in which it stays under 1 just above the plasmon, is looked for only where the plasmon lies under 5 eV.", "At 633 nm, by axis, ε is 2.2 + 22i across c and 11 + 13i along c. Depending on the polarisation, it reflects 54% across c and 42% along c, a contrast of 12 points.", "The absorption of a small sphere of it in water has no strong, clear peak between 0.5 and 5 eV, but rises to 44 μm² per μm³ by 5 eV. The sphere's plasmon needs ε₁ near −3.5 and a small ε₂.", "From 3.19 eV to 3.95 eV, ε₁ is negative for one polarisation and positive for another, and that is the widest of several such stretches. But to count as hyperbolic it has to be larger in size than ε₂ in both, and no such range is 0.05 eV wide. Within that stretch it comes nearest at 3.34 eV, where ε is −1.3 + 13i across c and 1.2 + 12i along c."]}, "run_times": {"this_property": ["r²SCAN single point with independent-particle optics (10 atoms, 384 k-points, 78 empty bands, k·p interpolation between the k-points): 33 min on 4 vCPUs (AMD EPYC)."]}}